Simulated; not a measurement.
{"formula": "Eu3GdV4O16", "space_group": "C222", "property": "Mössbauer parameters", "of": {"nucleus": "155Gd"}, "method": {"name": "r²SCAN", "program": "dft", "known_error": "In our tests its isomer shifts missed 17 measured ones by 0.02 mm/s on average, of a range of 0.7."}, "notes": ["The parameters are for atoms at rest. Velocities are for the γ ray of 86.5 keV. The coupling is eQVzz, for the ground level's tabulated quadrupole moment Q of +1270 mb (Stone, IAEA, INDC(NDS)-0833, 2021).", "The isomer shift is against a source in SmPd₃, from the density at the nucleus by a straight line that is fitted to the measured shifts of 17 sites. Thirteen of those sites are in closely related silicides, and none is in an oxide. In our tests on three metals, Vzz was 0.4 to 1.6 times the measured one.", "Spin–orbit coupling is left out, which can move the gradients at and beside Eu and Gd. In our tests it moved some heavy elements' by next to nothing, and Bi's in Bi₂Se₃ by over half.", "The gradients are those of the magnetic state, whose order, uneven filling of the orbitals or slight distortion can give a site a gradient or an asymmetry that the structure's symmetry forbids.", "The remaining notes are on the crystal's structure and ground state.", "r²SCAN puts Eu's filled 4f levels too high, which narrows the gap of a compound of divalent Eu or closes it, and its volume can be 5% too small. It also binds trivalent Eu too weakly, by about 0.6 eV for each Eu atom beyond its usual error, in our test against measurement.", "Beside the open 4f shell of trivalent Ce, Eu or Yb, the gap in r²SCAN usually opens at the 4f levels, and was 4 to 8 times too narrow in our tests on five oxides.", "r²SCAN can choose the wrong magnetic order, or give one to a crystal that really has none."], "caution": "The crystal's structure or ground state is in some doubt; see the notes after the results.", "values": {"sites": {"Gd": {"isomer_shift_mm_per_s": 0.6, "quadrupole_coupling_mm_per_s": 2.37, "Vzz_1e21_V_per_m2": 5.38, "asymmetry": 0.29, "Vzz_axis": "along a"}}}, "structure": {"cell": {"a": 6.355, "b": 10.274, "c": 10.2}, "sites": [["Eu", "2a", 0, 0, 0], ["Eu", "4k", 0.25, 0.25, 0.2505], ["Gd", "2c", 0.5, 0, 0.5], ["V", "2b", 0, 0.5, 0], ["V", "2d", 0, 0, 0.5], ["V", "4k", 0.25, 0.25, 0.7495], ["O", "8l", 0.0799, 0.3408, 0.6576], ["O", "8l", 0.078, 0.1605, 0.8413], ["O", "8l", 0.1715, 0.4102, 0.0919], ["O", "8l", 0.1722, 0.0902, 0.4089]], "relaxed_in": "r²SCAN", "starting_structure": "a guess, made by putting other elements into another crystal's structure, and relaxing or resizing it with learned potentials"}, "ground_state": {"method": "r²SCAN", "program": "dft", "energy_above_hull_meV_per_atom": 0, "magnetic_order": "ferrimagnetic", "kind_of_order_is_decided_in_this_method": false}, "notes_on_the_results": {"notes": ["No hyperfine field is given, since in our tests at Eu and Gd its contact part was 3 to 8 times the whole measured field.", "The remaining notes are on the crystal's structure and ground state.", "Its Eu has a moment of about 6 μB, which marks it as trivalent, or nearly so. The real trivalent ion has no moment in its ground state, since its orbital moment, which is left out here, cancels its spin. r²SCAN also puts its one empty majority-spin 4f level at or just above the Fermi level, which closes any real gap or makes it far too narrow.", "The magnetic order is undecided, since the lowest states are too close to rank with confidence."]}, "run_times": {"this_property": ["r²SCAN single point with electric field gradients (24 atoms, 144 k-points, spin-polarised): 3.0 min on 16 vCPUs (Intel Xeon)."]}}